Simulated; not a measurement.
{"formula": "BaSiN2", "space_group": "Cmce", "property": "point defect", "of": {"defect": "N on Si's site"}, "method": {"name": "DD-RSH-CAM supercell at one k-point, with the atoms held where r²SCAN left them after a search in PBEsol, and corrected for its size", "program": "VASP 6.6.1, with our DFT code for the band gap and the permittivities, and pydefect 0.10.1 for the correction", "known_error": "This sort of defect wasn't checked systematically, but donors' levels deeper than 0.1 eV were 0.4 eV from measured ones on average, and anion vacancies' 0.2 eV."}, "notes": ["Charges from +1 to −1 were calculated, in a supercell of 64 atoms whose images lie 9.9 Å apart. There, at one mean-value k-point, away from Γ, VASP relaxed twelve defect structures with PBEsol, and then, with r²SCAN, the best at each charge that the defect held. A relaxation stops, often at its first step in the second functional, once it is predicted to gain under 4 meV more in the first or 8 meV in the second, and that gain is counted. One that runs out of steps may have up to 50 meV left. The size correction (after Kumagai and Oba) uses a static permittivity of 14.2 to 15.8 by axis.", "VASP then ran DD-RSH-CAM on four of the defect's structures and on the perfect cell, with the atoms held. Those are the states that were stable in r²SCAN or might become so, and the hybrid hasn't tested any other charge. The valence-band top is the perfect cell's highest level, moved by r²SCAN's step from its k-point to the true top, and the gap of 4.8 eV is DD-RSH-CAM's by our DFT code. DD-RSH-CAM's share of exact exchange falls from 100% at short range to 20% at long range, which is the inverse of the crystal's electronic permittivity, and is half way between at 0.3 Å.", "Only the nearest neighbours are listed, so longer bonds may be left out.", "The remaining notes are on the crystal's structure and ground state.", "The gap in r²SCAN is typically 20 to 30% too narrow, by our tests."], "caution": "Some of these results are doubtful; see the notes after them.", "structure": {"cell": {"a": 5.612, "b": 11.447, "c": 7.594}, "sites": [["Ba", "8f", 0, 0.1639, 0.0639], ["Si", "8f", 0, 0.0487, 0.6402], ["N", "8e", 0.25, 0.4045, 0.25], ["N", "8f", 0, 0.1012, 0.4201]], "relaxed_in": "r²SCAN", "starting_structure": "a measured one from the Crystallography Open Database"}, "values": {"host_band_gap_eV": 4.79, "stable_charges": null, "transition_levels": [{"charges": "+1/0", "above_valence_band_eV": null, "below_conduction_band_eV": null}, {"charges": "0/-1", "above_valence_band_eV": null, "below_conduction_band_eV": null}]}, "ground_state": {"method": "r²SCAN", "program": "our DFT code", "energy_above_hull_meV_per_atom": 0, "magnetic_order": "none"}, "notes_on_the_results": {"notes": ["The study in r²SCAN has these doubts. A separate search, for the crystal's doping limits, found this defect lower, with a formation energy at the valence-band top of 4.15 eV at a charge of +2, 7.42 eV at −1, 10.03 eV at −2, 13.14 eV at −3, 16.44 eV at −4, 19.68 eV at −5, 24.41 eV at −6 and 28.49 eV at −7. So which charges are stable isn't settled, nor is any level or energy that this undercuts. The hybrid ran only on its structures, so a level beside a charge of +2, +1, 0, −1, −2, −3, −4, −5, −6 and −7 isn't settled here either.", "As the Fermi level rises through the gap, the defect's charge seems to go from +1 to 0, then −1. (+1/0) isn't settled, and came out 1.91 eV above the valence-band top and 2.88 eV below the conduction-band bottom. (0/−1) isn't settled, and came out 2.41 eV above the valence-band top and 2.38 eV below the conduction-band bottom.", "Counting from the valence-band top, the study from r²SCAN's energies, in HSE06's gap of 4.1 eV, has (+1/0) unsettled at 1.55 eV; (0/−1) at 1.93 eV. That puts (0/−1) 2.20 eV below HSE06's conduction-band bottom. That study's energy at a charge of 0 isn't plain r²SCAN's, whose self-interaction tends to spread a carrier. The trapped hole's energy is taken from its orbital, as calculated in the same structure without that carrier. Not all of that study's levels are settled.", "At a charge of +1, it has 3 N at 1.36 Å, where Si had 4 N at 1.72 to 1.78 Å (of which 1 N is now 2.77 Å away), and lies 0.6 Å off the site. At a charge of 0, with one unpaired electron and 48% of the atoms' spin on one N, it has 3 N at 1.41 to 1.44 Å, where Si had 4 N at 1.72 to 1.78 Å (of which 1 N is now 2.88 Å away), and lies 0.7 Å off the site. At a charge of −1, it has 3 N at 1.48 to 1.55 Å, where Si had 4 N at 1.72 to 1.78 Å (of which 1 N is now 3.07 Å away), and lies 0.8 Å off the site.", "At a charge of +1, DD-RSH-CAM leaves a force of 1.3 eV/Å, net of any in the perfect cell, on an atom, so that state might gain up to some tenths of an eV by relaxing. With self-interaction taken out, the study in r²SCAN traps a hole 1.93 eV from the valence-band top, at a charge of 0. Methods can differ by half an eV or more on such a carrier, even on one structure."]}, "run_times": {"this_property": ["Our DFT code, r²SCAN DFPT permittivity and Born charges with their ground state (16 atoms, 45 k-points, further k-points of its own for the field's response): 13 s on 16 vCPUs (AMD EPYC).", "Our DFT code, RPA@r²SCAN dielectric matrix at one q-point with its ground state (16 atoms, 3 k-points, 1,017 empty bands, 150 eV screening cutoff): 18 s on 16 vCPUs (AMD EPYC).", "Our DFT code, DD-RSH-CAM single point (16 atoms, 32 k-points): 37 s on 16 vCPUs (AMD EPYC).", "Our DFT code, DD-RSH-CAM's screened stand-in single point with band energies (16 atoms, 32 k-points, bands at 4 k-points): 79 s on 16 vCPUs (AMD EPYC).", "Our DFT code, r²SCAN single point (16 atoms, 45 k-points): 7 s on 4 vCPUs (AMD EPYC).", "Our DFT code, HSE06 single point with band energies (16 atoms, 32 k-points, bands at 4 k-points): 44 s on 16 vCPUs (AMD EPYC).", "Our DFT code, r²SCAN single point with band energies (16 atoms, 90 k-points, bands at 4 k-points): 12 s on 4 vCPUs (AMD EPYC).", "Our DFT code, r²SCAN DFPT Γ-point phonons, permittivity and Born charges with their ground state (16 atoms, 45 k-points, further k-points of its own for the field's response): 33 s on 16 vCPUs (AMD EPYC).", "pydefect, finite-size charge corrections, 18 runs: 2 to 6 s each on 4 vCPUs (AMD EPYC), summing to 58 s.", "Its runs, timed or not, include those on the perfect crystal, and the semilocal search for the defect's structures."]}}